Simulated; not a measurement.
{"formula": "Rb2AgPuCl6", "space_group": "I4/m", "property": "Bader charges", "method": {"name": "r²SCAN+U (U = 1 eV on Pu), with Bader's analysis of the density", "program": "our DFT code", "known_error": "In our tests on over 100 crystals, our DFT code's and VASP's mean charges of an element differed by 0.01 e in the median, and by about 0.3 e at most, in perchlorates, where our DFT code's match a calculation with all the electrons."}, "notes": ["A Bader charge is not an oxidation state: in a salt it's usually smaller, and in an alloy it also counts how the atoms share the space.", "Our own script averages the atoms' charges, and gives any maximum of the density on a bond between two like atoms of a non-metal or metalloid to those atoms.", "The values leave out spin–orbit coupling.", "The remaining notes are on the crystal's structure and ground state.", "With spin–orbit coupling a gap in r²SCAN+U is usually too narrow, so it needn't be nearer the real one than the gap without.", "r²SCAN+U can choose the wrong magnetic order, or give one to a crystal that really has none."], "caution": "The crystal's structure or ground state is in some doubt; see the notes after the results.", "values": {"mean_charges_e": {"Rb": 0.89, "Ag": 0.65, "Pu": 2.03, "Cl": -0.74}, "mean_basin_volumes_Å3": {"Rb": 30.4, "Ag": 19.4, "Pu": 20.2, "Cl": 33.8}}, "structure": {"cell": {"a": 7.427, "c": 11.055}, "sites": [["Rb", "4d", 0, 0.5, 0.25], ["Ag", "2a", 0, 0, 0], ["Pu", "2b", 0, 0, 0.5], ["Cl", "4e", 0, 0, 0.2521], ["Cl", "8h", 0.186, 0.3147, 0]], "relaxed_in": "r²SCAN+U (U = 1 eV on Pu)", "starting_structure": "a calculated one from the Open Quantum Materials Database"}, "ground_state": {"method": "r²SCAN+U", "program": "our DFT code", "energy_above_hull_meV_per_atom": 28, "magnetic_order": "ferromagnetic", "kind_of_order_is_decided_in_this_method": false}, "notes_on_the_results": {"notes": ["The remaining notes are on the crystal's structure and ground state.", "The ground state's moments on plutonium are the spins alone, without the orbital moments that spin–orbit coupling brings. The real moments on plutonium, and their order, may be quite different, or they may vanish.", "The magnetic order is undecided, since the lowest states are too close to rank with confidence. The spins lie 7.4 Å or more apart and hardly couple, so they would be paramagnetic at all but the lowest temperatures."]}, "run_times": {"this_property": ["Our DFT code, r²SCAN+U single point with Bader charges (10 atoms, 128 k-points, spin-polarised): 93 s on 4 vCPUs (Intel Xeon)."]}}